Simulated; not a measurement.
{"material": "amorphous La₀.₈Si₀.₂O₀.₉₇N₀.₄₂ on 4H-SiC", "family": "amorphous insulators on GaN and silicon carbide", "design": {"channel": "4H-SiC", "host": "La", "guest": "Si", "share": 0.2, "nitrogen": 0.3}, "what": "one periodic stack of amorphous La₀.₈Si₀.₂O₀.₉₇N₀.₄₂ and 4H-SiC(0001), with two interfaces", "formula": "La32C120H24N20O46Si128", "method": "Quenched from the melt with the learned potential PET-MAD, and partly relaxed in r²SCAN with the channel's inner planes held. The barriers use this stack's line-up, HSE06 edges for the channel, and dielectric-dependent PBE0 edges for the vibrating glass. The channel is two mirrored halves, whose backs are capped with hydrogen and face each other across a gap.", "check_against_measurements": {"summary": "Barriers for holes were compared with 18 photoemission values from three groups, mostly of simple oxides on GaN. A change of insulator within one group's values was 0.63 eV off, against 1.03 eV for predicting no change, but among the metal oxides alone it was hardly better than predicting no change. Barriers for electrons failed the same check (1.6 eV off, no better than no change), and oxynitrides, the interface's own dipole and the other properties are unchecked.", "properties": {"barrier for holes": {"bar": "missed, with an error in a change of 0.63 eV, where 0.5 was allowed and predicting no change gives 1.03", "least_change_taken_as_resolved": "0.65 eV"}}, "failed": {"barrier for electrons": "an error in a change of 1.63 eV, against a bar of 0.50 and 1.60 for predicting no change"}}, "known_limit": "Against 12 measured cases on GaN and SiC, ten of this method's conduction edges were within about 0.8 eV, as often high as low. MgO's was about 3 eV too low, and that of an oxide of Al and Ti 1.5 eV too high. So a change in the barrier for electrons between insulators was no better than predicting none.", "caveats": ["By our own rule, a cell is partly crystallised if its cations' strongest Bragg peak is over half a perfect crystal's. Glassy ones have 0.15 to 0.4 of it, and some lie between.", "The hybrid's gaps of these glasses can miss those of real films by about 2 eV either way. Silica's is 9.9 eV against a measured 8.9 (Afanas'ev and Stesmans, 2000), and MgO's barriers on GaN are 2.3 eV for holes and 0.1 for electrons, against a measured 1.2 and 2.8 (Supardan and colleagues, 2019)."], "quench_ps": 13.8, "partly_crystallised": false, "strongest_bragg_peak_of_the_cations": 0.306, "barriers_ev": {"electrons": 0.162, "holes": 0.427}, "r2scan_gap_at_one_k_point_ev": 1.334, "largest_force_left_ev_angstrom": 0.117, "structure_from_learned_potential": {"lattice_angstrom": [[9.228, 5.328, 0.0], [-9.228, 5.328, 0.0], [0.0, 0.0, 46.593]], "sites_fractional": [["Si", 0.0014, 0.5022, 0.5892], ["Si", 0.1752, 0.8304, 0.5882], ["Si", 0.0062, 0.9987, 0.5909], ["Si", 0.1643, 0.3318, 0.5892], ["Si", 0.3392, 0.6649, 0.59], ["Si", 0.3391, 0.1616, 0.5871], ["Si", 0.4895, 0.4859, 0.5872], ["Si", 0.6717, 0.842, 0.589], ["Si", 0.503, 0.0019, 0.5771], ["Si", 0.6622, 0.332, 0.588], ["Si", 0.8257, 0.6588, 0.5921], ["Si", 0.8341, 0.1716, 0.5909], ["C", 0.1711, 0.6645, 0.575], ["C", 0.3329, 0.9962, 0.5723], ["C", 0.1699, 0.1653, 0.576], ["C", 0.33, 0.4967, 0.5745], ["C", 0.503, 0.8341, 0.5742], ["C", 0.4992, 0.3285, 0.5728], ["C", 0.6617, 0.6652, 0.577], ["C", 0.8403, 0.0043, 0.5762], ["C", 0.6696, 0.1693, 0.5739], ["C", 0.8319, 0.4986, 0.5756], ["C", 0.0013, 0.8288, 0.5774], ["C", 0.9995, 0.3341, 0.5755], ["Si", 0.1668, 0.6655, 0.5346], ["Si", 0.332, 0.9993, 0.5323], ["Si", 0.1667, 0.1666, 0.5348], ["Si", 0.3318, 0.4991, 0.5343], ["Si", 0.5003, 0.8321, 0.5332], ["Si", 0.4998, 0.333, 0.5333], ["Si", 0.6663, 0.6667, 0.5353], ["Si", 0.8356, 0.0012, 0.5351], ["Si", 0.6687, 0.1684, 0.5331], ["Si", 0.8333, 0.5005, 0.5349], ["Si", 0.9994, 0.8319, 0.5355], ["Si", 0.0, 0.3335, 0.5348], ["C", 0.1667, 0.5, 0.5207], ["C", 0.3333, 0.8333, 0.5207], ["C", 0.1667, 1.0, 0.5207], ["C", 0.3333, 0.3333, 0.5207], ["C", 0.5, 0.6667, 0.5207], ["C", 0.5, 0.1667, 0.5207], ["C", 0.6667, 0.5, 0.5207], ["C", 0.8333, 0.8333, 0.5207], ["C", 0.6667, 1.0, 0.5207], ["C", 0.8333, 0.3333, 0.5207], ["C", 0.0, 0.6667, 0.5207], ["C", 0.0, 0.1667, 0.5207], ["Si", 0.1667, 0.5, 0.4801], ["Si", 0.3333, 0.8333, 0.4801], ["Si", 0.1667, 1.0, 0.4801], ["Si", 0.3333, 0.3333, 0.4801], ["Si", 0.5, 0.6667, 0.4801], ["Si", 0.5, 0.1667, 0.4801], ["Si", 0.6667, 0.5, 0.4801], ["Si", 0.8333, 0.8333, 0.4801], ["Si", 0.6667, 1.0, 0.4801], ["Si", 0.8333, 0.3333, 0.4801], ["Si", 0.0, 0.6667, 0.4801], ["Si", 0.0, 0.1667, 0.4801], ["C", 0.1667, 0.6667, 0.4666], ["C", 0.3333, 0.0, 0.4666], ["C", 0.1667, 0.1667, 0.4666], ["C", 0.3333, 0.5, 0.4666], ["C", 0.5, 0.8333, 0.4666], ["C", 0.5, 0.3333, 0.4666], ["C", 0.6667, 0.6667, 0.4666], ["C", 0.8333, 0.0, 0.4666], ["C", 0.6667, 0.1667, 0.4666], ["C", 0.8333, 0.5, 0.4666], ["C", 0.0, 0.8333, 0.4666], ["C", 0.0, 0.3333, 0.4666], ["Si", 0.1667, 0.6667, 0.426], ["Si", 0.3333, 0.0, 0.426], ["Si", 0.1667, 0.1667, 0.426], ["Si", 0.3333, 0.5, 0.426], ["Si", 0.5, 0.8333, 0.426], ["Si", 0.5, 0.3333, 0.426], ["Si", 0.6667, 0.6667, 0.426], ["Si", 0.8333, 0.0, 0.426], ["Si", 0.6667, 0.1667, 0.426], ["Si", 0.8333, 0.5, 0.426], ["Si", 0.0, 0.8333, 0.426], ["Si", 0.0, 0.3333, 0.426], ["C", 1.0, 0.5, 0.4127], ["C", 0.1667, 0.8333, 0.4127], ["C", 0.0, 0.0, 0.4127], ["C", 0.1667, 0.3333, 0.4127], ["C", 0.3333, 0.6667, 0.4127], ["C", 0.3333, 0.1667, 0.4127], ["C", 0.5, 0.5, 0.4127], ["C", 0.6667, 0.8333, 0.4127], ["C", 0.5, 1.0, 0.4127], ["C", 0.6667, 0.3333, 0.4127], ["C", 0.8333, 0.6667, 0.4127], ["C", 0.8333, 0.1667, 0.4127], ["Si", 1.0, 0.5, 0.372], ["Si", 0.1667, 0.8333, 0.372], ["Si", 0.0, 0.0, 0.372], ["Si", 0.1667, 0.3333, 0.372], ["Si", 0.3333, 0.6667, 0.372], ["Si", 0.3333, 0.1667, 0.372], ["Si", 0.5, 0.5, 0.372], ["Si", 0.6667, 0.8333, 0.372], ["Si", 0.5, 1.0, 0.372], ["Si", 0.6667, 0.3333, 0.372], ["Si", 0.8333, 0.6667, 0.372], ["Si", 0.8333, 0.1667, 0.372], ["C", 0.1667, 0.6667, 0.3585], ["C", 0.3333, 0.0, 0.3585], ["C", 0.1667, 0.1667, 0.3585], ["C", 0.3333, 0.5, 0.3585], ["C", 0.5, 0.8333, 0.3585], ["C", 0.5, 0.3333, 0.3585], ["C", 0.6667, 0.6667, 0.3585], ["C", 0.8333, 0.0, 0.3585], ["C", 0.6667, 0.1667, 0.3585], ["C", 0.8333, 0.5, 0.3585], ["C", 0.0, 0.8333, 0.3585], ["C", 0.0, 0.3333, 0.3585], ["H", 0.1667, 0.6667, 0.3355], ["H", 0.3333, 0.0, 0.3355], ["H", 0.1667, 0.1667, 0.3355], ["H", 0.3333, 0.5, 0.3355], ["H", 0.5, 0.8333, 0.3355], ["H", 0.5, 0.3333, 0.3355], ["H", 0.6667, 0.6667, 0.3355], ["H", 0.8333, 0.0, 0.3355], ["H", 0.6667, 0.1667, 0.3355], ["H", 0.8333, 0.5, 0.3355], ["H", 0.0, 0.8333, 0.3355], ["H", 0.0, 0.3333, 0.3355], ["Si", 0.0025, 0.5068, 0.0007], ["Si", 0.1648, 0.8363, 0.999], ["Si", 0.9976, 0.0041, 0.9997], ["Si", 0.1668, 0.3337, 0.0016], ["Si", 0.3264, 0.6646, 0.9987], ["Si", 0.3299, 0.1683, 0.997], ["Si", 0.4995, 0.5055, 0.9986], ["Si", 0.6705, 0.8383, 0.9994], ["Si", 0.5009, 0.0005, 0.9988], ["Si", 0.6641, 0.3353, 0.9981], ["Si", 0.8317, 0.6666, 0.0044], ["Si", 0.8332, 0.1751, 0.0021], ["C", 0.1659, 0.6712, 0.0141], ["C", 0.3331, 0.003, 0.0121], ["C", 0.166, 0.1669, 0.0141], ["C", 0.3328, 0.5021, 0.0133], ["C", 0.4988, 0.8314, 0.0124], ["C", 0.4982, 0.336, 0.0116], ["C", 0.6651, 0.6695, 0.0139], ["C", 0.8326, 0.0056, 0.0136], ["C", 0.6641, 0.1694, 0.0138], ["C", 0.8322, 0.4992, 0.0141], ["C", 0.999, 0.8372, 0.0137], ["C", 0.0024, 0.3394, 0.0143], ["Si", 0.1668, 0.6677, 0.0541], ["Si", 0.3334, 0.0008, 0.0531], ["Si", 0.167, 0.1664, 0.054], ["Si", 0.3335, 0.5006, 0.0538], ["Si", 0.4996, 0.8328, 0.0533], ["Si", 0.4993, 0.3332, 0.0529], ["Si", 0.6661, 0.6669, 0.0544], ["Si", 0.8331, 0.001, 0.0541], ["Si", 0.6655, 0.167, 0.054], ["Si", 0.833, 0.4995, 0.0544], ["Si", 0.0002, 0.8341, 0.0542], ["Si", 0.0007, 0.3347, 0.0545], ["C", 0.1667, 0.5, 0.0674], ["C", 0.3333, 0.8333, 0.0674], ["C", 0.1667, 1.0, 0.0674], ["C", 0.3333, 0.3333, 0.0674], ["C", 0.5, 0.6667, 0.0674], ["C", 0.5, 0.1667, 0.0674], ["C", 0.6667, 0.5, 0.0674], ["C", 0.8333, 0.8333, 0.0674], ["C", 0.6667, 1.0, 0.0674], ["C", 0.8333, 0.3333, 0.0674], ["C", 0.0, 0.6667, 0.0674], ["C", 0.0, 0.1667, 0.0674], ["Si", 0.1667, 0.5, 0.1081], ["Si", 0.3333, 0.8333, 0.1081], ["Si", 0.1667, 1.0, 0.1081], ["Si", 0.3333, 0.3333, 0.1081], ["Si", 0.5, 0.6667, 0.1081], ["Si", 0.5, 0.1667, 0.1081], ["Si", 0.6667, 0.5, 0.1081], ["Si", 0.8333, 0.8333, 0.1081], ["Si", 0.6667, 1.0, 0.1081], ["Si", 0.8333, 0.3333, 0.1081], ["Si", 0.0, 0.6667, 0.1081], ["Si", 0.0, 0.1667, 0.1081], ["C", 0.1667, 0.6667, 0.1216], ["C", 0.3333, 0.0, 0.1216], ["C", 0.1667, 0.1667, 0.1216], ["C", 0.3333, 0.5, 0.1216], ["C", 0.5, 0.8333, 0.1216], ["C", 0.5, 0.3333, 0.1216], ["C", 0.6667, 0.6667, 0.1216], ["C", 0.8333, 0.0, 0.1216], ["C", 0.6667, 0.1667, 0.1216], ["C", 0.8333, 0.5, 0.1216], ["C", 0.0, 0.8333, 0.1216], ["C", 0.0, 0.3333, 0.1216], ["Si", 0.1667, 0.6667, 0.1621], ["Si", 0.3333, 0.0, 0.1621], ["Si", 0.1667, 0.1667, 0.1621], ["Si", 0.3333, 0.5, 0.1621], ["Si", 0.5, 0.8333, 0.1621], ["Si", 0.5, 0.3333, 0.1621], ["Si", 0.6667, 0.6667, 0.1621], ["Si", 0.8333, 0.0, 0.1621], ["Si", 0.6667, 0.1667, 0.1621], ["Si", 0.8333, 0.5, 0.1621], ["Si", 0.0, 0.8333, 0.1621], ["Si", 0.0, 0.3333, 0.1621], ["C", 1.0, 0.5, 0.1755], ["C", 0.1667, 0.8333, 0.1755], ["C", 0.0, 0.0, 0.1755], ["C", 0.1667, 0.3333, 0.1755], ["C", 0.3333, 0.6667, 0.1755], ["C", 0.3333, 0.1667, 0.1755], ["C", 0.5, 0.5, 0.1755], ["C", 0.6667, 0.8333, 0.1755], ["C", 0.5, 1.0, 0.1755], ["C", 0.6667, 0.3333, 0.1755], ["C", 0.8333, 0.6667, 0.1755], ["C", 0.8333, 0.1667, 0.1755], ["Si", 1.0, 0.5, 0.2162], ["Si", 0.1667, 0.8333, 0.2162], ["Si", 0.0, 0.0, 0.2162], ["Si", 0.1667, 0.3333, 0.2162], ["Si", 0.3333, 0.6667, 0.2162], ["Si", 0.3333, 0.1667, 0.2162], ["Si", 0.5, 0.5, 0.2162], ["Si", 0.6667, 0.8333, 0.2162], ["Si", 0.5, 1.0, 0.2162], ["Si", 0.6667, 0.3333, 0.2162], ["Si", 0.8333, 0.6667, 0.2162], ["Si", 0.8333, 0.1667, 0.2162], ["C", 0.1667, 0.6667, 0.2297], ["C", 0.3333, 0.0, 0.2297], ["C", 0.1667, 0.1667, 0.2297], ["C", 0.3333, 0.5, 0.2297], ["C", 0.5, 0.8333, 0.2297], ["C", 0.5, 0.3333, 0.2297], ["C", 0.6667, 0.6667, 0.2297], ["C", 0.8333, 0.0, 0.2297], ["C", 0.6667, 0.1667, 0.2297], ["C", 0.8333, 0.5, 0.2297], ["C", 0.0, 0.8333, 0.2297], ["C", 0.0, 0.3333, 0.2297], ["H", 0.1667, 0.6667, 0.2527], ["H", 0.3333, 0.0, 0.2527], ["H", 0.1667, 0.1667, 0.2527], ["H", 0.3333, 0.5, 0.2527], ["H", 0.5, 0.8333, 0.2527], ["H", 0.5, 0.3333, 0.2527], ["H", 0.6667, 0.6667, 0.2527], ["H", 0.8333, 0.0, 0.2527], ["H", 0.6667, 0.1667, 0.2527], ["H", 0.8333, 0.5, 0.2527], ["H", 0.0, 0.8333, 0.2527], ["H", 0.0, 0.3333, 0.2527], ["N", 0.2959, 0.9009, 0.8667], ["La", 0.0552, 0.0341, 0.726], ["N", 0.0001, 0.6284, 0.864], ["N", 0.183, 0.6945, 0.9128], ["O", 0.4615, 0.4441, 0.6212], ["N", 0.5717, 0.1442, 0.8485], ["O", 0.3779, 0.4743, 0.676], ["La", 0.8201, 0.618, 0.7245], ["N", 0.8188, 0.1846, 0.6267], ["N", 0.5706, 0.9446, 0.9053], ["N", 0.8086, 0.6469, 0.6288], ["O", 0.5557, 0.5011, 0.8513], ["O", 0.6923, 0.0767, 0.749], ["O", 0.6196, 0.9661, 0.8018], ["La", 0.1959, 0.5279, 0.6573], ["Si", 0.409, 0.5036, 0.8624], ["Si", 0.1489, 0.1578, 0.9502], ["La", 0.5464, 0.3389, 0.8127], ["La", 0.7625, 0.3592, 0.8784], ["O", 0.7447, 0.3708, 0.7114], ["O", 0.5057, 0.5273, 0.964], ["N", 0.1495, 0.8191, 0.9624], ["La", 0.9028, 0.7667, 0.9396], ["O", 0.0184, 0.9988, 0.6268], ["O", 0.05, 0.2389, 0.692], ["La", 0.8143, 0.2097, 0.818], ["O", 0.7894, 0.84, 0.9057], ["Si", 0.5582, 0.007, 0.7729], ["O", 0.9291, 0.301, 0.8612], ["O", 0.693, 0.8434, 0.9646], ["Si", 0.8386, 0.3545, 0.9519], ["O", 0.6274, 0.0711, 0.6837], ["O", 0.059, 0.4058, 0.8013], ["O", 0.8691, 0.3189, 0.9195], ["La", 0.2908, 0.2488, 0.652], ["La", 0.5162, 0.8957, 0.8579], ["O", 0.1089, 0.0049, 0.774], ["O", 0.3672, 0.7832, 0.6834], ["Si", 0.5714, 0.5698, 0.7644], ["N", 0.3126, 0.1366, 0.832], ["La", 0.9389, 0.6076, 0.8001], ["O", 0.4128, 0.4317, 0.7752], ["O", 0.9454, 0.0876, 0.8193], ["O", 0.4052, 0.6382, 0.8441], ["La", 0.8082, 0.0498, 0.9261], ["La", 0.8021, 0.3607, 0.6551], ["O", 0.5654, 0.571, 0.7288], ["La", 0.2616, 0.9516, 0.7992], ["La", 0.5443, 0.1622, 0.7188], ["O", 0.7794, 0.4124, 0.8255], ["La", 0.3173, 0.6353, 0.7813], ["O", 0.094, 0.2478, 0.7514], ["O", 0.3301, 0.1777, 0.7054], ["N", 0.7181, 0.5682, 0.7757], ["N", 0.4038, 0.8745, 0.7568], ["La", 0.017, 0.7714, 0.652], ["N", 0.9985, 0.5093, 0.9626], ["O", 0.8282, 0.8684, 0.7409], ["La", 0.2032, 0.751, 0.7187], ["O", 0.1622, 0.3139, 0.9663], ["Si", 0.133, 0.7677, 0.8837], ["O", 0.6428, 0.3189, 0.6223], ["O", 0.2116, 0.8417, 0.6228], ["La", 0.8165, 0.8761, 0.7909], ["Si", 0.4009, 0.0965, 0.8602], ["O", 0.671, 0.8678, 0.6239], ["N", 0.3116, 0.1702, 0.96], ["O", 0.5116, 0.9974, 0.9645], ["Si", 0.1579, 0.6754, 0.9494], ["O", 0.198, 0.7142, 0.8087], ["La", 0.4655, 0.9232, 0.6438], ["N", 0.3919, 0.177, 0.8917], ["O", 0.7358, 0.8321, 0.6828], ["O", 0.0592, 0.8634, 0.8968], ["O", 0.024, 0.5616, 0.6857], ["N", 0.1071, 0.1883, 0.9167], ["La", 0.1518, 0.4248, 0.9219], ["N", 0.3708, 0.682, 0.6257], ["La", 0.6107, 0.8435, 0.7202], ["La", 0.5028, 0.7275, 0.9306], ["O", 0.1583, 0.3285, 0.6245], ["O", 0.2281, 0.5473, 0.7335], ["O", 0.0068, 0.5164, 0.6244], ["O", 0.9944, 0.5918, 0.7497], ["O", 0.746, 0.541, 0.9074], ["La", 0.9758, 0.3674, 0.73], ["N", 0.3969, 0.5183, 0.8986], ["N", 0.684, 0.3466, 0.9617], ["O", 0.9117, 0.7875, 0.8225], ["O", 0.3521, 0.1354, 0.621], ["N", 0.9976, 0.0102, 0.9632], ["La", 0.8732, 0.0576, 0.6572], ["O", 0.8428, 0.2091, 0.9672], ["N", 0.2944, 0.6486, 0.9624], ["O", 0.0373, 0.828, 0.7034], ["La", 0.5933, 0.6471, 0.6486], ["La", 0.1614, 0.2379, 0.7988], ["La", 0.3708, 0.9887, 0.9266], ["O", 0.5244, 0.1409, 0.7798], ["La", 0.316, 0.3864, 0.7215], ["O", 0.565, 0.7159, 0.7726], ["La", 0.1469, 0.1167, 0.8729], ["La", 0.8091, 0.7007, 0.868], ["O", 0.2533, 0.3634, 0.8501], ["La", 0.504, 0.3792, 0.9262], ["La", 0.1339, 0.521, 0.8467]]}, "structure_after_r2scan": {"lattice_angstrom": [[9.228, 5.328, 0.0], [-9.228, 5.328, 0.0], [0.0, 0.0, 46.593]], "sites_fractional": [["Si", 0.0009, 0.5011, 0.5892], ["Si", 0.1741, 0.8301, 0.5877], ["Si", 0.0085, 0.999, 0.5907], ["Si", 0.1645, 0.3318, 0.5888], ["Si", 0.3383, 0.6633, 0.5895], ["Si", 0.3413, 0.162, 0.587], ["Si", 0.4894, 0.4849, 0.5871], ["Si", 0.6714, 0.8395, 0.5887], ["Si", 0.5029, 0.0018, 0.5769], ["Si", 0.664, 0.3332, 0.5881], ["Si", 0.8277, 0.6607, 0.5922], ["Si", 0.8336, 0.1687, 0.5907], ["C", 0.17, 0.6635, 0.5749], ["C", 0.3332, 0.9959, 0.5721], ["C", 0.1714, 0.1659, 0.5759], ["C", 0.3304, 0.4961, 0.5741], ["C", 0.503, 0.8339, 0.5741], ["C", 0.5008, 0.3288, 0.5727], ["C", 0.6618, 0.6639, 0.5769], ["C", 0.8404, 0.0024, 0.5762], ["C", 0.6695, 0.1688, 0.574], ["C", 0.8331, 0.4994, 0.5756], ["C", 0.0018, 0.8295, 0.5769], ["C", 0.999, 0.333, 0.5755], ["Si", 0.1665, 0.6649, 0.5346], ["Si", 0.332, 0.9993, 0.5322], ["Si", 0.1674, 0.1669, 0.5349], ["Si", 0.3317, 0.4989, 0.5343], ["Si", 0.5, 0.8322, 0.533], ["Si", 0.5001, 0.3331, 0.5334], ["Si", 0.6663, 0.6662, 0.5353], ["Si", 0.8359, 0.0008, 0.5352], ["Si", 0.6686, 0.1684, 0.5331], ["Si", 0.8334, 0.5007, 0.535], ["Si", 0.9993, 0.8317, 0.5354], ["Si", 1.0, 0.3332, 0.5349], ["C", 0.1667, 0.5, 0.5207], ["C", 0.3333, 0.8333, 0.5207], ["C", 0.1667, 1.0, 0.5207], ["C", 0.3333, 0.3333, 0.5207], ["C", 0.5, 0.6667, 0.5207], ["C", 0.5, 0.1667, 0.5207], ["C", 0.6667, 0.5, 0.5207], ["C", 0.8333, 0.8333, 0.5207], ["C", 0.6667, 1.0, 0.5207], ["C", 0.8333, 0.3333, 0.5207], ["C", 0.0, 0.6667, 0.5207], ["C", 0.0, 0.1667, 0.5207], ["Si", 0.1667, 0.5, 0.4801], ["Si", 0.3333, 0.8333, 0.4801], ["Si", 0.1667, 1.0, 0.4801], ["Si", 0.3333, 0.3333, 0.4801], ["Si", 0.5, 0.6667, 0.4801], ["Si", 0.5, 0.1667, 0.4801], ["Si", 0.6667, 0.5, 0.4801], ["Si", 0.8333, 0.8333, 0.4801], ["Si", 0.6667, 1.0, 0.4801], ["Si", 0.8333, 0.3333, 0.4801], ["Si", 0.0, 0.6667, 0.4801], ["Si", 0.0, 0.1667, 0.4801], ["C", 0.1667, 0.6667, 0.4666], ["C", 0.3333, 0.0, 0.4666], ["C", 0.1667, 0.1667, 0.4666], ["C", 0.3333, 0.5, 0.4666], ["C", 0.5, 0.8333, 0.4666], ["C", 0.5, 0.3333, 0.4666], ["C", 0.6667, 0.6667, 0.4666], ["C", 0.8333, 0.0, 0.4666], ["C", 0.6667, 0.1667, 0.4666], ["C", 0.8333, 0.5, 0.4666], ["C", 0.0, 0.8333, 0.4666], ["C", 0.0, 0.3333, 0.4666], ["Si", 0.1667, 0.6667, 0.426], ["Si", 0.3333, 0.0, 0.426], ["Si", 0.1667, 0.1667, 0.426], ["Si", 0.3333, 0.5, 0.426], ["Si", 0.5, 0.8333, 0.426], ["Si", 0.5, 0.3333, 0.426], ["Si", 0.6667, 0.6667, 0.426], ["Si", 0.8333, 0.0, 0.426], ["Si", 0.6667, 0.1667, 0.426], ["Si", 0.8333, 0.5, 0.426], ["Si", 0.0, 0.8333, 0.426], ["Si", 0.0, 0.3333, 0.426], ["C", 1.0, 0.5, 0.4127], ["C", 0.1667, 0.8333, 0.4127], ["C", 0.0, 0.0, 0.4127], ["C", 0.1667, 0.3333, 0.4127], ["C", 0.3333, 0.6667, 0.4127], ["C", 0.3333, 0.1667, 0.4127], ["C", 0.5, 0.5, 0.4127], ["C", 0.6667, 0.8333, 0.4127], ["C", 0.5, 1.0, 0.4127], ["C", 0.6667, 0.3333, 0.4127], ["C", 0.8333, 0.6667, 0.4127], ["C", 0.8333, 0.1667, 0.4127], ["Si", 1.0, 0.5, 0.372], ["Si", 0.1667, 0.8333, 0.372], ["Si", 0.0, 0.0, 0.372], ["Si", 0.1667, 0.3333, 0.372], ["Si", 0.3333, 0.6667, 0.372], ["Si", 0.3333, 0.1667, 0.372], ["Si", 0.5, 0.5, 0.372], ["Si", 0.6667, 0.8333, 0.372], ["Si", 0.5, 1.0, 0.372], ["Si", 0.6667, 0.3333, 0.372], ["Si", 0.8333, 0.6667, 0.372], ["Si", 0.8333, 0.1667, 0.372], ["C", 0.1667, 0.6667, 0.3585], ["C", 0.3333, 0.0, 0.3585], ["C", 0.1667, 0.1667, 0.3585], ["C", 0.3333, 0.5, 0.3585], ["C", 0.5, 0.8333, 0.3585], ["C", 0.5, 0.3333, 0.3585], ["C", 0.6667, 0.6667, 0.3585], ["C", 0.8333, 0.0, 0.3585], ["C", 0.6667, 0.1667, 0.3585], ["C", 0.8333, 0.5, 0.3585], ["C", 0.0, 0.8333, 0.3585], ["C", 0.0, 0.3333, 0.3585], ["H", 0.1667, 0.6667, 0.3355], ["H", 0.3333, 0.0, 0.3355], ["H", 0.1667, 0.1667, 0.3355], ["H", 0.3333, 0.5, 0.3355], ["H", 0.5, 0.8333, 0.3355], ["H", 0.5, 0.3333, 0.3355], ["H", 0.6667, 0.6667, 0.3355], ["H", 0.8333, 0.0, 0.3355], ["H", 0.6667, 0.1667, 0.3355], ["H", 0.8333, 0.5, 0.3355], ["H", 0.0, 0.8333, 0.3355], ["H", 0.0, 0.3333, 0.3355], ["Si", 0.0038, 0.505, 0.0008], ["Si", 0.1653, 0.8342, 0.9988], ["Si", 0.9967, 0.0046, 0.9993], ["Si", 0.1661, 0.332, 0.0013], ["Si", 0.3266, 0.6631, 0.9991], ["Si", 0.3301, 0.167, 0.9969], ["Si", 0.4978, 0.5025, 0.9984], ["Si", 0.6704, 0.8384, 0.9989], ["Si", 0.5007, 0.9992, 0.999], ["Si", 0.6626, 0.3335, 0.9979], ["Si", 0.8314, 0.6654, 0.0092], ["Si", 0.8321, 0.1735, 0.0021], ["C", 0.1658, 0.6699, 0.0144], ["C", 0.3325, 0.0015, 0.0121], ["C", 0.1656, 0.1657, 0.014], ["C", 0.3324, 0.5001, 0.0133], ["C", 0.4993, 0.8304, 0.0124], ["C", 0.4979, 0.3348, 0.0116], ["C", 0.6652, 0.6683, 0.0134], ["C", 0.832, 0.0046, 0.0134], ["C", 0.6636, 0.1686, 0.0139], ["C", 0.8323, 0.4985, 0.0139], ["C", 0.998, 0.8358, 0.0131], ["C", 0.0019, 0.3375, 0.0143], ["Si", 0.1672, 0.6673, 0.0542], ["Si", 0.3335, 0.0004, 0.053], ["Si", 0.1668, 0.1665, 0.0539], ["Si", 0.3331, 0.4996, 0.0537], ["Si", 0.4998, 0.8329, 0.0532], ["Si", 0.4987, 0.3324, 0.0528], ["Si", 0.6651, 0.6666, 0.0548], ["Si", 0.8329, 0.0012, 0.0539], ["Si", 0.665, 0.1666, 0.0538], ["Si", 0.833, 0.4986, 0.0549], ["Si", 0.0007, 0.8346, 0.0547], ["Si", 0.0011, 0.3344, 0.0544], ["C", 0.1667, 0.5, 0.0674], ["C", 0.3333, 0.8333, 0.0674], ["C", 0.1667, 1.0, 0.0674], ["C", 0.3333, 0.3333, 0.0674], ["C", 0.5, 0.6667, 0.0674], ["C", 0.5, 0.1667, 0.0674], ["C", 0.6667, 0.5, 0.0674], ["C", 0.8333, 0.8333, 0.0674], ["C", 0.6667, 1.0, 0.0674], ["C", 0.8333, 0.3333, 0.0674], ["C", 0.0, 0.6667, 0.0674], ["C", 0.0, 0.1667, 0.0674], ["Si", 0.1667, 0.5, 0.1081], ["Si", 0.3333, 0.8333, 0.1081], ["Si", 0.1667, 1.0, 0.1081], ["Si", 0.3333, 0.3333, 0.1081], ["Si", 0.5, 0.6667, 0.1081], ["Si", 0.5, 0.1667, 0.1081], ["Si", 0.6667, 0.5, 0.1081], ["Si", 0.8333, 0.8333, 0.1081], ["Si", 0.6667, 1.0, 0.1081], ["Si", 0.8333, 0.3333, 0.1081], ["Si", 0.0, 0.6667, 0.1081], ["Si", 0.0, 0.1667, 0.1081], ["C", 0.1667, 0.6667, 0.1216], ["C", 0.3333, 0.0, 0.1216], ["C", 0.1667, 0.1667, 0.1216], ["C", 0.3333, 0.5, 0.1216], ["C", 0.5, 0.8333, 0.1216], ["C", 0.5, 0.3333, 0.1216], ["C", 0.6667, 0.6667, 0.1216], ["C", 0.8333, 0.0, 0.1216], ["C", 0.6667, 0.1667, 0.1216], ["C", 0.8333, 0.5, 0.1216], ["C", 0.0, 0.8333, 0.1216], ["C", 0.0, 0.3333, 0.1216], ["Si", 0.1667, 0.6667, 0.1621], ["Si", 0.3333, 0.0, 0.1621], ["Si", 0.1667, 0.1667, 0.1621], ["Si", 0.3333, 0.5, 0.1621], ["Si", 0.5, 0.8333, 0.1621], ["Si", 0.5, 0.3333, 0.1621], ["Si", 0.6667, 0.6667, 0.1621], ["Si", 0.8333, 0.0, 0.1621], ["Si", 0.6667, 0.1667, 0.1621], ["Si", 0.8333, 0.5, 0.1621], ["Si", 0.0, 0.8333, 0.1621], ["Si", 0.0, 0.3333, 0.1621], ["C", 1.0, 0.5, 0.1755], ["C", 0.1667, 0.8333, 0.1755], ["C", 0.0, 0.0, 0.1755], ["C", 0.1667, 0.3333, 0.1755], ["C", 0.3333, 0.6667, 0.1755], ["C", 0.3333, 0.1667, 0.1755], ["C", 0.5, 0.5, 0.1755], ["C", 0.6667, 0.8333, 0.1755], ["C", 0.5, 1.0, 0.1755], ["C", 0.6667, 0.3333, 0.1755], ["C", 0.8333, 0.6667, 0.1755], ["C", 0.8333, 0.1667, 0.1755], ["Si", 1.0, 0.5, 0.2162], ["Si", 0.1667, 0.8333, 0.2162], ["Si", 0.0, 0.0, 0.2162], ["Si", 0.1667, 0.3333, 0.2162], ["Si", 0.3333, 0.6667, 0.2162], ["Si", 0.3333, 0.1667, 0.2162], ["Si", 0.5, 0.5, 0.2162], ["Si", 0.6667, 0.8333, 0.2162], ["Si", 0.5, 1.0, 0.2162], ["Si", 0.6667, 0.3333, 0.2162], ["Si", 0.8333, 0.6667, 0.2162], ["Si", 0.8333, 0.1667, 0.2162], ["C", 0.1667, 0.6667, 0.2297], ["C", 0.3333, 0.0, 0.2297], ["C", 0.1667, 0.1667, 0.2297], ["C", 0.3333, 0.5, 0.2297], ["C", 0.5, 0.8333, 0.2297], ["C", 0.5, 0.3333, 0.2297], ["C", 0.6667, 0.6667, 0.2297], ["C", 0.8333, 0.0, 0.2297], ["C", 0.6667, 0.1667, 0.2297], ["C", 0.8333, 0.5, 0.2297], ["C", 0.0, 0.8333, 0.2297], ["C", 0.0, 0.3333, 0.2297], ["H", 0.1667, 0.6667, 0.2527], ["H", 0.3333, 0.0, 0.2527], ["H", 0.1667, 0.1667, 0.2527], ["H", 0.3333, 0.5, 0.2527], ["H", 0.5, 0.8333, 0.2527], ["H", 0.5, 0.3333, 0.2527], ["H", 0.6667, 0.6667, 0.2527], ["H", 0.8333, 0.0, 0.2527], ["H", 0.6667, 0.1667, 0.2527], ["H", 0.8333, 0.5, 0.2527], ["H", 0.0, 0.8333, 0.2527], ["H", 0.0, 0.3333, 0.2527], ["N", 0.2933, 0.8928, 0.8668], ["La", 0.0654, 0.0316, 0.7245], ["N", 0.0027, 0.6141, 0.866], ["N", 0.1913, 0.6934, 0.9137], ["O", 0.4595, 0.4419, 0.6209], ["N", 0.5692, 0.1327, 0.8487], ["O", 0.3753, 0.4682, 0.6759], ["La", 0.8231, 0.6049, 0.7234], ["N", 0.8147, 0.1747, 0.6265], ["N", 0.576, 0.9432, 0.9055], ["N", 0.8146, 0.656, 0.6289], ["O", 0.5636, 0.4989, 0.8509], ["O", 0.7039, 0.0839, 0.7519], ["O", 0.6035, 0.9531, 0.8029], ["La", 0.1971, 0.5266, 0.6571], ["Si", 0.4153, 0.5014, 0.8606], ["Si", 0.1514, 0.157, 0.95], ["La", 0.5466, 0.3213, 0.8132], ["La", 0.7567, 0.3454, 0.8788], ["O", 0.7226, 0.3614, 0.7088], ["O", 0.5073, 0.5265, 0.9639], ["N", 0.145, 0.8144, 0.9624], ["La", 0.9016, 0.7665, 0.9384], ["O", 0.0254, 0.0035, 0.6263], ["O", 0.0356, 0.22, 0.6918], ["La", 0.8145, 0.1853, 0.8207], ["O", 0.8057, 0.8449, 0.9031], ["Si", 0.5582, 0.0054, 0.7734], ["O", 0.9335, 0.2837, 0.864], ["O", 0.6933, 0.8401, 0.9641], ["Si", 0.8387, 0.3521, 0.9521], ["O", 0.6223, 0.0612, 0.6837], ["O", 0.0445, 0.3817, 0.8025], ["O", 0.8688, 0.3168, 0.9198], ["La", 0.2819, 0.2402, 0.6511], ["La", 0.5125, 0.8841, 0.8583], ["O", 0.1128, 0.0055, 0.7736], ["O", 0.3291, 0.7816, 0.6794], ["Si", 0.5851, 0.5662, 0.7661], ["N", 0.311, 0.128, 0.8334], ["La", 0.9419, 0.5727, 0.7983], ["O", 0.4231, 0.432, 0.7765], ["O", 0.9562, 0.0716, 0.8222], ["O", 0.4088, 0.6299, 0.8405], ["La", 0.8091, 0.0476, 0.9253], ["La", 0.7971, 0.3434, 0.6561], ["O", 0.5764, 0.5723, 0.7304], ["La", 0.2347, 0.928, 0.8044], ["La", 0.5327, 0.1471, 0.7183], ["O", 0.7804, 0.392, 0.8267], ["La", 0.3468, 0.6456, 0.7834], ["O", 0.1065, 0.2462, 0.7506], ["O", 0.3262, 0.1719, 0.7032], ["N", 0.7303, 0.5602, 0.7767], ["N", 0.4182, 0.8679, 0.7545], ["La", 0.0224, 0.7493, 0.653], ["N", 0.9987, 0.5062, 0.9627], ["O", 0.8408, 0.8696, 0.7412], ["La", 0.2059, 0.7385, 0.7208], ["O", 0.1609, 0.3111, 0.966], ["Si", 0.136, 0.7587, 0.8846], ["O", 0.6491, 0.3245, 0.6226], ["O", 0.2103, 0.8429, 0.6221], ["La", 0.8473, 0.8664, 0.7907], ["Si", 0.4005, 0.0888, 0.8612], ["O", 0.6684, 0.8612, 0.6237], ["N", 0.3132, 0.1692, 0.9599], ["O", 0.5105, 0.9956, 0.9647], ["Si", 0.1575, 0.6719, 0.9499], ["O", 0.2026, 0.6963, 0.8094], ["La", 0.4619, 0.9195, 0.643], ["N", 0.4031, 0.1757, 0.8924], ["O", 0.7277, 0.8226, 0.6832], ["O", 0.0599, 0.8536, 0.8968], ["O", 0.012, 0.537, 0.6865], ["N", 0.1173, 0.1892, 0.9161], ["La", 0.147, 0.4195, 0.9207], ["N", 0.3705, 0.6794, 0.6252], ["La", 0.6283, 0.8466, 0.7234], ["La", 0.496, 0.7247, 0.9309], ["O", 0.1572, 0.3291, 0.6241], ["O", 0.2373, 0.5408, 0.7338], ["O", 0.0057, 0.5143, 0.6246], ["O", 0.9902, 0.5689, 0.7487], ["O", 0.7446, 0.5411, 0.9063], ["La", 0.977, 0.3487, 0.7296], ["N", 0.3955, 0.5229, 0.8964], ["N", 0.6859, 0.3496, 0.9615], ["O", 0.9684, 0.7885, 0.8191], ["O", 0.3576, 0.136, 0.6209], ["N", 0.9988, 0.0091, 0.9627], ["La", 0.8671, 0.0415, 0.656], ["O", 0.8406, 0.2064, 0.9672], ["N", 0.2941, 0.6472, 0.9629], ["O", 0.0401, 0.8169, 0.7038], ["La", 0.5935, 0.6415, 0.6486], ["La", 0.1671, 0.2361, 0.7979], ["La", 0.3696, 0.9872, 0.9271], ["O", 0.5142, 0.1318, 0.7791], ["La", 0.3308, 0.3896, 0.7221], ["O", 0.5898, 0.7172, 0.7751], ["La", 0.1366, 0.1114, 0.8714], ["La", 0.8218, 0.6942, 0.8667], ["O", 0.2606, 0.358, 0.8489], ["La", 0.4998, 0.3791, 0.9248], ["La", 0.1338, 0.5072, 0.8472]]}, "definitions": "The barrier for holes is the channel's valence edge less the insulator's, and that for electrons is the insulator's conduction edge less the channel's. By our own rule, the glass's valence edge passes over one filled level for every 20 anions, which in oxides usually puts it 0.2 to 0.7 eV under the highest, and with nitrogen can put it further. Its conduction edge passes over up to as many empty levels that are spread over fewer than ten atoms.", "run_times": ["r²SCAN and HSE06 on the channel's crystal (8 atoms): 8 s on 16 vCPUs (Intel Xeon).", "melt, quench and vibrations of the glass with PET-MAD, 6 runs (98 atoms): 1,778 to 2,466 s each on 4 vCPUs (AMD EPYC).", "r²SCAN relaxation of the glass in the DFT code, 6 runs (98 atoms): 191 to 949 s each on 16 vCPUs (AMD EPYC, Intel Xeon).", "levels of the glass in the DFT code, once with HSE06 and twice with dielectric-dependent PBE0, 6 runs (98 atoms): 305 to 619 s each on 16 vCPUs (AMD EPYC, Intel Xeon).", "melt and quench of the insulator on the channel with PET-MAD, 10 runs (274 atoms): 828 to 1,574 s each on 16 vCPUs (AMD EPYC).", "r²SCAN relaxation of the stack in the DFT code, 10 runs (370 atoms): 290 to 992 s each on 16 vCPUs (Intel Xeon)."]}